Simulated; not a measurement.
{"formula": "BaPdS2", "space_group": "Cmcm", "property": "Raman spectrum", "method": {"name": "harmonic modes at Γ, from force constants by displacements in r²SCAN+rVV10, and Born charges and Raman tensors by perturbation theory in r²SCAN, with Placzek's formula for a powder's areas at 532 nm and 300 K, off resonance", "program": "The DFT code, with our own scripts for the modes, their symmetries and their areas", "known_error": "In our tests on 40 insulators, half of 110 measured Raman lines were met within 1.4%, and nine in ten within 7%."}, "notes": ["Strongest means of largest area. Widths aren't calculated, and a narrow line may stand taller.", "Only a few kinds of bond are examined in naming a mode's motion, so it may also stretch others."], "caution": "Some of these results are doubtful; see the notes after them.", "structure": {"cell": {"a": 6.782, "b": 10.663, "c": 5.6}, "sites": [["Ba", "4c", 0, 0.3496, 0.25], ["Pd", "4a", 0, 0, 0], ["S", "8g", 0.2374, 0.0965, 0.25]], "relaxed_in": "r²SCAN+rVV10", "starting_structure": "a calculated one from the Materials Project"}, "values": {"lines_allowed_by_symmetry": 9, "strongest_line_cm-1": null, "strongest_line_percent_of_area": null, "strongest_line_efficiency_1e-9_per_cm_per_sr": null, "total_efficiency_1e-9_per_cm_per_sr": null, "lines": [{"frequency_cm-1": 57, "symmetry": "B1g", "area_percent_of_strongest": null, "kinetic_energy_and_motion": "Ba 89%"}, {"frequency_cm-1": 64, "symmetry": "B3g", "area_percent_of_strongest": null, "kinetic_energy_and_motion": "Ba 100%"}, {"frequency_cm-1": 84, "symmetry": "Ag", "area_percent_of_strongest": null, "kinetic_energy_and_motion": "Ba 87%"}, {"frequency_cm-1": 180, "symmetry": "B1g", "area_percent_of_strongest": null, "kinetic_energy_and_motion": "S 89%"}, {"frequency_cm-1": 219, "symmetry": "B2g", "area_percent_of_strongest": null, "kinetic_energy_and_motion": "S 100%; stretches Pd–S"}, {"frequency_cm-1": 226, "symmetry": "Ag", "area_percent_of_strongest": null, "kinetic_energy_and_motion": "S 87%"}, {"frequency_cm-1": 267, "symmetry": "B1g", "area_percent_of_strongest": null, "kinetic_energy_and_motion": "S 100%; stretches Pd–S"}, {"frequency_cm-1": 267, "symmetry": "B3g", "area_percent_of_strongest": null, "kinetic_energy_and_motion": "S 100%; stretches Pd–S"}, {"frequency_cm-1": 341, "symmetry": "Ag", "area_percent_of_strongest": null, "kinetic_energy_and_motion": "S 100%; stretches Pd–S"}], "optical_modes_by_where_symmetry_allows_them": {"Raman": "3Ag + 3B1g + B2g + 2B3g", "infrared": "3B1u + 4B2u + 3B3u", "neither Raman nor infrared": "2Au"}, "mean_electronic_permittivity": 7.04}, "ground_state": {"method": "r²SCAN+rVV10", "program": "dft", "energy_above_hull_meV_per_atom": 15, "magnetic_order": "none"}, "notes_on_the_results": {"notes": ["In r²SCAN+rVV10 the least direct gap is only 0.32 eV, under our limit of 0.7 eV, below which a response of third order depends strongly on the gap, and may not be converged. So the lines' areas are unsettled, and nothing that rests on them counts as a value.", "By the unsettled areas, the line of largest area, at 341 cm⁻¹ and of symmetry Ag, has an efficiency of 6835 × 10⁻⁹ per cm and steradian, and 55% of the area of all the lines. Together, they have 12387 × 10⁻⁹ per cm and steradian.", "In the vibration at 341 cm⁻¹, with the largest move of an atom taken as 0.1 Å, the first-order changes of length include +0.08 Å for Pd–S (2.37 Å long) and −0.06 to +0.01 Å for Ba–S (3.14 to 3.37 Å long, and changing most at 3.37).", "With a least direct gap of only 0.32 eV in r²SCAN+rVV10, the Raman strengths are rough, and in our test a gap of 1.2 eV gave ZnO the wrong strongest line. They grow fast as a gap narrows, so any error in the gap shows in them, and a laser of 2.33 eV that is near the real gap, or above it, gives other strengths, by resonance.", "A separate calculation of its harmonic spectrum, by frozen waves, found no imaginary mode at its own wavevectors.", "The remaining notes are on the crystal's structure and ground state.", "In r²SCAN+rVV10, a gap as narrow as this crystal's is often half the real one, or less."]}, "run_times": {"this_property": ["r²SCAN+rVV10 finite-difference Γ-point phonons with their ground state (8 atoms, 192 k-points): 45 s on 16 vCPUs (AMD EPYC).", "r²SCAN DFPT permittivity and Born charges with their ground state (8 atoms, 192 k-points, further k-points of its own for the field's response): 39 s on 16 vCPUs (AMD EPYC).", "r²SCAN DFPT Raman tensors and χ⁽²⁾ with their ground state (8 atoms, 4×4×4 k-mesh, 392-point k-mesh for the density and further k-points of its own for the field's response): 82 s on 16 vCPUs (AMD EPYC).", "Together these used 44 vCPU-minutes."]}}